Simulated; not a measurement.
{"formula": "Eu3TaAs3O", "space_group": "Pnma", "property": "magnetic ground state among collinear orders", "method": {"name": "r²SCAN+rVV10", "program": "dft", "known_error": "On compounds whose moments are Eu's in our tests, it told rightly whether a magnet has a net moment or is an antiferromagnet in 40 of 65, gave a net moment to 25 of the 51 antiferromagnets, and gave moments to all 6 that have no magnetic order. Its competing phases and elements may have used any of our builds. Put on one zero, their energies agreed within 0.13 meV per atom in nine of ten, but about one magnetic run in fifty ended in another state."}, "notes": ["The moments are spins alone, and a site's is that within a sphere whose radius is about 0.4 of its atom's shortest bond.", "A label such as Eu1 counts that element's sites, in the structure's order.", "The values with spin–orbit coupling rest on a further run, with no atom moved and the spins started along c. All the others leave it out.", "The polarisation is averaged over about 0.1 eV.", "r²SCAN can make the volume of a compound of divalent Eu 5% too small."], "caution": "Some of these results are doubtful; see the notes after them.", "structure": {"cell": {"a": 6.182, "b": 10.509, "c": 12.526}, "sites": [["Eu", "4c", 0.2343, 0.25, 0.128], ["Eu", "8d", 0.25, 0.5408, 0.3739], ["Ta", "4c", 0.1608, 0.25, 0.5532], ["As", "4c", 0.2373, 0.25, 0.3626], ["As", "8d", 0.2409, 0.5399, 0.1259], ["O", "4c", 0.3552, 0.25, 0.9414]], "relaxed_in": "r²SCAN+rVV10", "starting_structure": "a measured one from the Crystallography Open Database"}, "values": {"magnetic_order": "ferromagnetic", "kind_of_order_is_decided_in_this_method": true, "net_moment_μB_per_formula_unit": 21.0, "magnetisation_T": 1.2, "site_moments_μB": {"Eu1": 6.61, "Eu2": 6.61, "Ta": 0.07, "As1": -0.05, "As2": -0.05, "O": -0.04}, "spin_polarisation_at_fermi_level_percent": 98, "whole_band_gap_of_the_insulating_spin_eV": 1.42, "with_spin_orbit": {"sizes_of_spin_moments_μB": {"Eu": 6.57}, "net_spin_moment_μB_per_formula_unit": 20.91}, "without_it_on_the_same_k_points": {"sizes_of_spin_moments_μB": {"Eu": 6.61}, "net_spin_moment_μB_per_formula_unit": 21.0}, "list_of_orders": [{"order": "parallel spins", "energy_meV_per_magnetic_atom": 0}, {"order": "spins opposed in none of the Eu1–Eu2 pairs at 3.87 Å, none at 4.28 Å and all at 4.34 Å", "energy_meV_per_magnetic_atom": 7.2}, {"order": "spins opposed in none of the Eu1–Eu2 pairs at 3.87 Å, half at 4.28 Å and none at 4.34 Å", "energy_meV_per_magnetic_atom": 7.4}, {"order": "spins opposed in 1/4 of the Eu1–Eu2 pairs at 3.87 Å, 1/4 at 4.28 Å and 1/4 at 4.34 Å", "energy_meV_per_magnetic_atom": 9.0}, {"order": "spins opposed in all of the Eu1–Eu2 pairs at 3.87 Å, none at 4.28 Å and none at 4.34 Å", "energy_meV_per_magnetic_atom": 12.4}]}, "ground_state": {"method": "r²SCAN+rVV10", "program": "dft", "energy_above_hull_meV_per_atom": 0}, "notes_on_the_results": {"notes": ["By their coarse meshes of k-points, the list's energies can be several meV off.", "Its volume ends 5% smaller than in the measured structure from which it began, which is beyond the usual error.", "This is the lowest state found from 12 collinear starts. The list's distances and energies, per Eu, are from rougher runs with fewer k-points, on the structure relaxed from parallel spins. With the full k-points, and relaxed only where that promised a gain, the best other state lies 7.1 meV per Eu higher. The list leaves out further states, from +10.7 up.", "It is a half-metal, with its gap in the minority spin. r²SCAN puts europium's filled 4f states too high, which often closes a gap, and then makes its magnetic order and spin polarisation unreliable. In that functional the crystal's electrons nearly fill whole bands, so the real one may well be a semiconductor.", "Spin–orbit coupling takes the ground state's density of states at the Fermi level from 0.14 to 0.39 per eV per atom.", "r²SCAN+rVV10 can choose the wrong magnetic order in a metal."]}}